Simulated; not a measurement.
{"film": "amorphous sp²-bonded BN", "guest": "Os", "method": "Plane-wave PAW DFT in our DFT code, at Γ, in fixed periodic cells with one added atom of the guest. Many starts were proposed by a learned potential, and r²SCAN found every structure here, with a cutoff of 330 eV, coarse grids and a held total spin. Energies are single points at those structures, with a free spin and the program's search for lower electronic states, in r²SCAN, r²SCAN+rVV10 and PBEsol at 570 eV, and in HSE06 and DD-PBE0 at 510 eV. (The cutoffs are smooth, and the program's warnings quote their upper ends, 10% higher.) Another method may prefer another site, spin or path than r²SCAN's. DD-PBE0 is PBE0 with 1/ε∞ of exact exchange, here 0.27. A full shell with a wide gap was tested for a magnetic state only in r²SCAN. There is no spin–orbit coupling, and no thermal or zero-point term. A cell's highest filled and lowest empty Kohn–Sham levels are given where they lie at the guest, shifted for its images, which can put them outside the gap.", "cells": "The film is modelled by 5 periodic cells, with no surface, which were chosen from 12 for a low energy and a wide gap. Each was built from chosen groups, with no dangling bond, by Wooten, Winer and Weaire's bond switching on our own rough springs, at a chosen 2.1 g/cm³, so its chemistry is assumed, and a deposited film has more defects. The learned potential PET-MAD-S 1.6 then relaxed each, with or without a brief anneal, and kept whichever of 20 or more local disturbances lowered it, and r²SCAN+rVV10 relaxed it to zero stress. This record uses 3 of them.", "check_against_measurements": "We found no measured energy of solution or charge level to check these against. Ten ions' bonds in silica, two silicate glasses and As₂Se₃ were a mean of 3.7% from those in X-ray absorption, and mostly too long, which missed our mark of 3%. The measured ions have compensating charges nearby, which these lack, and six are in a glass of another composition.", "known_errors": "Cells scatter by a median 0.14 eV, and in 10 trials another seed's first search moved the stablest energy by a mean of 0.15 eV (each about 6% of a typical one), and at worst by 0.65 eV. In cells four times as large, 9 energies at charge +1 moved by a mean of 0.02 eV (about 1%), 16 at +2 by 0.10 eV (2%), and 10 at higher charges by 0.25 eV (5%), and at worst by 0.53 eV. About a tenth of charged sites have a potential that is centred away from the guest, and can be further off. VASP's r²SCAN, at the same structures, differed from 21 energies of solution by a mean of 0.04 eV (1.5%). A search twice as hard found a site over 0.1 eV lower for 16 of 81 charges, and ended that much higher for 3. Real films have rarer and deeper sites, and other defects, than a few small cells do, and their density may differ.", "film_alone": {"atoms_in_a_cell": {"B": 66, "N": 66}, "density_g_per_cm3": 2.14, "r²SCAN_permittivity_at_Γ_as_a_median_of_three_cells": {"static": 5.74, "optical": 3.69}, "gap_at_Γ_eV": {"r²SCAN": 2.53, "r²SCAN+rVV10": 2.5, "PBEsol": 1.99, "HSE06": 3.39, "DD-PBE0": 4.33}, "flaws_summed_over_these_cells": {"B with 4 bonds": 2}}, "definitions": "An energy of solution is that of moving one atom from its own crystal (hcp Os, relaxed in each semilocal method on a dense mesh), or from the vacuum, to the lowest site found in a cell. Any electrons go to or from the middle of that method's gap. A real contact sets another Fermi level, and each eV higher adds the charge × 1 eV, so a negative energy needn't mean that the metal dissolves. A charge is the whole cell's, and needn't be the guest's oxidation state. Its images are corrected by Kumagai and Oba's scheme. Charges from −1 to +3 were tried. A learned potential relaxed over 100 starts in a cell, in its voids and its bonds, and at each charge r²SCAN relaxed the lowest few and some others. In cell 2 r²SCAN also started from low sites found there for Ir. The guest replaces no atom, so a slow reaction with the film could end lower. A charge has values only if r²SCAN leaves no loose electron, hole or spin in the film in at least half of the cells, though the film's own bonds may take up or give a pair of electrons. A level under 0 or over the gap lies in a band. Two of the film's atoms count as bonded up to 0.33 Å over their covalent radii's sum, unless both are Si, Ge, B or P and they share two or more N, O or C neighbours. A bond is listed as broken or made only if their distance also changes by over 0.5 Å, and a metal's contacts with metals, Si or Ge aren't listed.", "stablest_charge_at_mid-gap": {"r²SCAN": "0", "r²SCAN+rVV10": "0", "PBEsol": "0", "HSE06": "0", "DD-PBE0": "0"}, "its_mean_energy_of_solution_eV": {"from_its_crystal": {"r²SCAN+rVV10": 1.86, "PBEsol": 1.65}, "from_the_free_atom": {"r²SCAN+rVV10": -6.7, "PBEsol": -7.81, "HSE06": -5.77, "DD-PBE0": -5.69}}, "references'_moments_μB": {"the_free_atom": 4.0}, "mean_charge_levels_over_the_valence_edge_eV": {"r²SCAN": {"+3/+2": -0.99, "+2/0": 0.5, "0/−1": 2.12}, "r²SCAN+rVV10": {"+3/+2": -0.99, "+2/0": 0.51, "0/−1": 2.11}, "PBEsol": {"+3/+2": -1.21, "+2/0": 0.47, "0/−1": 1.92}, "HSE06": {"+3/+2": -0.47, "+2/0": 1.1, "0/−1": 2.81}, "DD-PBE0": {"+3/+2": 0.01, "+2/0": 1.58, "0/−1": 3.31}}, "methods_agree_on": {"the_stablest_charge": true, "the_sign_from_its_crystal": true, "the_sign_from_the_free_atom": true}, "by_charge": {"−1": {"mean_from_its_crystal_eV": {"r²SCAN+rVV10": 2.72, "PBEsol": 2.58}, "mean_from_the_free_atom_eV": {"r²SCAN+rVV10": -5.84, "PBEsol": -6.88, "HSE06": -4.65, "DD-PBE0": -4.54}, "r²SCAN_lowest_sites": {"cell 1": {"charge_correction_in_that_eV": 0.12, "film's_bonds_changed": {"broken": {"B–N": 9}, "made": {"B–N": 11}}, "neighbours_Å": "N 2.10, N 2.15, B 2.16, B 2.17, N 2.18, N 2.25, B 2.43, N 2.49", "guest's_Bader_charge_e": 0.69, "cell's_moment_μB": 1.0, "atoms_within_3.6_Å_of_the_guest_xyz": "N 1.40 -1.38 -0.74; N -2.00 0.48 0.64; B 1.20 1.28 1.26; B 1.74 -1.10 0.69; N -0.44 0.96 -1.91; N 0.64 -1.46 1.59; B 1.85 1.42 -0.70; B -0.52 -1.20 2.12; N -0.90 -2.09 -1.01; B -1.53 1.98 0.84; B 0.50 -2.57 -1.06; B 2.11 -0.82 -1.86; B 0.11 2.28 -2.03; N 2.52 0.53 -1.72; B -2.67 -0.44 1.62; N 1.24 2.63 -1.26; B -2.91 1.32 -0.17; N 2.58 1.79 0.65; B -1.36 0.52 -2.87; N 1.10 1.57 2.70; N 3.07 -0.64 1.09; N -1.81 -1.07 2.64; N -1.13 2.59 2.04; B -1.84 -1.98 -2.26; N -2.38 2.62 -0.16; N -2.29 -0.57 -2.68"}, "cell 2": {"charge_correction_in_that_eV": 0.26, "film's_bonds_changed": {"broken": {"B–N": 2}, "made": {"B–N": 3}}, "neighbours_Å": "B 1.96, N 2.17, N 2.20, B 2.21, N 2.33, B 2.34", "guest's_Bader_charge_e": 0.06, "cell's_moment_μB": 1.0, "guest's_Hirshfeld_moment_μB": 0.76, "highest_filled_level": {"over_the_film's_valence_edge_eV": 1.53, "share_on_the_guest": 0.54}, "atoms_within_3.6_Å_of_the_guest_xyz": "B 1.82 -0.15 -0.70; N 2.00 -0.44 0.71; N -1.63 0.63 -1.34; B -0.65 -0.31 -2.09; N 0.25 2.19 -0.75; B -0.31 -0.56 2.25; B -1.17 1.94 -0.92; B 1.94 0.57 1.80; N 0.93 0.26 2.69; N 0.46 0.28 -2.92; N -1.71 -0.01 2.45; B 0.94 2.96 0.26; B 2.37 -1.81 0.93; N 2.68 0.16 -1.73; B 1.73 0.94 -2.55; B -2.33 1.24 2.08; N 1.45 -2.89 0.95; N -0.21 -1.99 2.72; N -1.40 -1.38 -2.83; N -1.60 2.47 1.80; B -3.04 0.29 -1.74"}, "cell 3": {"charge_correction_in_that_eV": 0.33, "film's_bonds_changed": {"broken": {"B–N": 4}, "made": {"B–N": 5}}, "neighbours_Å": "B 1.99, B 2.06, N 2.12, N 2.18, B 2.21, N 2.54, N 2.68", "guest's_Bader_charge_e": 0.21, "cell's_moment_μB": 1.0, "guest's_Hirshfeld_moment_μB": 0.68, "highest_filled_level": {"over_the_film's_valence_edge_eV": 1.46, "share_on_the_guest": 0.61}}}}, "0": {"mean_from_its_crystal_eV": {"r²SCAN+rVV10": 1.86, "PBEsol": 1.65}, "mean_from_the_free_atom_eV": {"r²SCAN+rVV10": -6.7, "PBEsol": -7.81, "HSE06": -5.77, "DD-PBE0": -5.69}, "r²SCAN_lowest_sites": {"cell 1": {"film's_bonds_changed": {"broken": {"B–N": 9}, "made": {"B–N": 11}}, "guest's_Bader_charge_e": 0.7, "cell's_moment_μB": 0, "highest_filled_level": {"over_the_film's_valence_edge_eV": 0.04, "share_on_the_guest": 0.46}}, "cell 2": {"from_its_crystal_eV": 3.83, "film's_bonds_changed": {"broken": {"B–N": 2}, "made": {"B–N": 2}}, "neighbours_Å": "B 1.95, N 1.99, N 2.14, N 2.22, B 2.24, B 2.35", "guest's_Bader_charge_e": 0.32, "cell's_moment_μB": 0, "highest_filled_level": {"over_the_film's_valence_edge_eV": 0.3, "share_on_the_guest": 0.48}}, "cell 3": {"film's_bonds_changed": {"broken": {"B–N": 4}, "made": {"B–N": 5}}, "guest's_Bader_charge_e": 0.52, "cell's_moment_μB": 0, "highest_filled_level": {"over_the_film's_valence_edge_eV": 0.41, "share_on_the_guest": 0.58}}}}, "+1": {"mean_from_its_crystal_eV": {"r²SCAN+rVV10": 2.66, "PBEsol": 2.44}, "mean_from_the_free_atom_eV": {"r²SCAN+rVV10": -5.9, "PBEsol": -7.02, "HSE06": -5.1, "DD-PBE0": -5.05}, "r²SCAN_lowest_sites": {"cell 1": {"charge_correction_in_that_eV": 0.26, "film's_bonds_changed": {"broken": {"B–N": 9}, "made": {"B–N": 11}}, "guest's_Bader_charge_e": 0.95, "cell's_moment_μB": 1.0, "guest's_Hirshfeld_moment_μB": 0.69, "lowest_empty_level": {"over_the_film's_valence_edge_eV": -0.17, "share_on_the_guest": 0.54}, "atoms_within_3.6_Å_of_the_guest_xyz": "N 1.42 -1.38 -0.67; N -0.40 0.94 -1.85; N -1.95 0.49 0.74; B 1.76 -1.09 0.76; N 0.62 -1.38 1.63; B 1.28 1.31 1.36; N -0.87 -2.06 -0.92; B 1.94 1.44 -0.64; B -0.51 -1.28 2.25; B -1.58 2.00 0.99; B 0.52 -2.57 -0.99; B 2.13 -0.82 -1.78; B 0.15 2.27 -1.96; N 2.57 0.53 -1.64; N 1.28 2.62 -1.18; B -1.35 0.52 -2.82; B -2.89 1.31 -0.08; B -2.64 -0.45 1.72; N 2.61 1.79 0.72; N 3.09 -0.64 1.18; N 1.17 1.60 2.79; N -1.80 -1.09 2.75; B -1.82 -1.98 -2.19; N -2.27 -0.56 -2.63; N -1.07 2.62 2.13; N -2.38 2.62 -0.04"}, "cell 2": {"from_its_crystal_eV": 4.2, "charge_correction_in_that_eV": 0.17, "film's_bonds_changed": {"broken": {"B–N": 2}, "made": {"B–N": 3}}, "neighbours_Å": "N 2.04, N 2.10, B 2.11, N 2.37, N 2.73, B 2.76", "guest's_Bader_charge_e": 0.72, "cell's_moment_μB": 1.0, "guest's_Hirshfeld_moment_μB": 0.75, "highest_filled_level": {"over_the_film's_valence_edge_eV": -0.22, "share_on_the_guest": 0.64}, "lowest_empty_level": {"over_the_film's_valence_edge_eV": 0.87, "share_on_the_guest": 0.58}}, "cell 3": {"from_its_crystal_eV": 2.99, "charge_correction_in_that_eV": 0.25, "film's_bonds_changed": {"broken": {"B–N": 2}, "made": {"B–N": 3}}, "neighbours_Å": "N 1.97, N 2.10, N 2.11, N 2.16, B 2.20, B 2.21, N 2.69", "guest's_Bader_charge_e": 0.76, "cell's_moment_μB": 1.0, "guest's_Hirshfeld_moment_μB": 0.62, "highest_filled_level": {"over_the_film's_valence_edge_eV": -0.64, "share_on_the_guest": 0.43}, "lowest_empty_level": {"over_the_film's_valence_edge_eV": 0.35, "share_on_the_guest": 0.5}, "atoms_within_3.6_Å_of_the_guest_xyz": "N 0.07 1.67 1.04; N 0.65 -2.00 -0.12; N 1.04 -0.83 1.63; N -0.59 1.38 -1.56; B -1.90 -0.98 -0.54; B 0.05 -1.81 1.27; B 0.84 1.59 -1.63; B 2.03 -1.42 0.45; B -1.25 0.29 -2.26; N 2.66 -0.20 -0.29; B -1.29 2.18 1.07; B 1.27 1.95 1.80; N -2.44 -0.38 -1.73; B 2.63 -0.09 -1.72; B -1.31 2.64 -1.23; N 1.30 2.77 -1.04; N -1.06 -2.34 1.98; B 1.70 -0.23 2.76; N 1.82 0.94 -2.52; N -2.17 2.54 -0.09; N -2.54 -2.18 -0.03; B 0.69 -3.32 -0.71; N 2.28 1.02 2.43"}}}, "+2": {"mean_from_its_crystal_eV": {"r²SCAN+rVV10": 3.35}, "mean_from_the_free_atom_eV": {"r²SCAN+rVV10": -5.21, "PBEsol": -6.75, "HSE06": -4.58, "DD-PBE0": -4.51}, "r²SCAN_lowest_sites": {"cell 1": {"charge_correction_in_that_eV": 0.85, "film's_bonds_changed": {"broken": {"B–N": 9}, "made": {"B–N": 11}}, "guest's_Bader_charge_e": 0.98, "cell's_moment_μB": 2.0, "guest's_Hirshfeld_moment_μB": 0.76, "atoms_within_3.6_Å_of_the_guest_xyz": "N 1.43 -1.39 -0.65; N -0.39 0.93 -1.85; N -1.95 0.50 0.76; B 1.76 -1.09 0.77; N 0.62 -1.37 1.64; B 1.29 1.31 1.37; N -0.87 -2.06 -0.91; B 1.97 1.45 -0.64; B -0.51 -1.29 2.27; B -1.57 2.00 1.00; B 0.53 -2.58 -0.98; B 2.15 -0.83 -1.76; B 0.16 2.27 -1.95; N 2.59 0.52 -1.62; N 1.29 2.62 -1.17; B -2.88 1.31 -0.06; B -1.34 0.52 -2.82; B -2.63 -0.46 1.73; N 2.62 1.79 0.73; N 3.09 -0.64 1.19; N 1.18 1.59 2.80; B -1.81 -1.98 -2.18; N -1.79 -1.09 2.77; N -2.26 -0.57 -2.63; N -2.37 2.62 -0.03; N -1.06 2.62 2.14"}, "cell 2": {"from_its_crystal_eV": 3.78, "charge_correction_in_that_eV": 1.07, "film's_bonds_changed": {"broken": {"B–N": 4}, "made": {"B–N": 4}}, "guest's_Bader_charge_e": 0.96, "cell's_moment_μB": 0, "highest_filled_level": {"over_the_film's_valence_edge_eV": -1.01, "share_on_the_guest": 0.54}}, "cell 3": {"from_its_crystal_eV": 3.53, "charge_correction_in_that_eV": 0.93, "film's_bonds_changed": {"broken": {"B–N": 2}, "made": {"B–N": 3}}, "neighbours_Å": "N 1.95, N 2.02, N 2.10, N 2.13, N 2.15, B 2.25, B 2.31, B 2.33", "guest's_Bader_charge_e": 1.0, "cell's_moment_μB": 0, "highest_filled_level": {"over_the_film's_valence_edge_eV": -0.61, "share_on_the_guest": 0.47}, "lowest_empty_level": {"over_the_film's_valence_edge_eV": 0.77, "share_on_the_guest": 0.32}}}}, "+3": {"mean_from_its_crystal_eV": {"r²SCAN": 5.66, "r²SCAN+rVV10": 5.59, "PBEsol": 4.91}, "mean_from_the_free_atom_eV": {"r²SCAN+rVV10": -2.97, "PBEsol": -4.55, "DD-PBE0": -2.35}, "r²SCAN_lowest_sites": {"cell 1": {"charge_correction_in_that_eV": 2.02, "film's_bonds_changed": {"broken": {"B–N": 9}, "made": {"B–N": 11}}, "neighbours_Å": "N 2.04, N 2.09, N 2.13, N 2.24, B 2.27, N 2.33, B 2.37, B 2.75", "guest's_Bader_charge_e": 1.16, "cell's_moment_μB": 1.0, "guest's_Hirshfeld_moment_μB": 1.14}, "cell 2": {"from_its_crystal_eV": 6.17, "charge_correction_in_that_eV": 2.47, "film's_bonds_changed": {"broken": {"B–N": 4}, "made": {"B–N": 4}}, "neighbours_Å": "N 1.99, N 2.15, N 2.15, B 2.18, N 2.18, N 2.19, B 2.33, N 2.35", "guest's_Bader_charge_e": 1.25, "cell's_moment_μB": 1.0, "guest's_Hirshfeld_moment_μB": 0.65, "lowest_empty_level": {"over_the_film's_valence_edge_eV": -1.28, "share_on_the_guest": 0.54}}, "cell 3": {"from_its_crystal_eV": 5.36, "charge_correction_in_that_eV": 2.26, "film's_bonds_changed": {"broken": {"B–N": 2}, "made": {"B–N": 3}}, "neighbours_Å": "N 1.92, N 1.97, N 2.12, N 2.12, N 2.13, B 2.28, B 2.35", "guest's_Bader_charge_e": 1.22, "cell's_moment_μB": 1.0, "guest's_Hirshfeld_moment_μB": 0.59, "highest_filled_level": {"over_the_film's_valence_edge_eV": -1.85, "share_on_the_guest": 0.34}, "lowest_empty_level": {"over_the_film's_valence_edge_eV": -0.82, "share_on_the_guest": 0.48}, "atoms_within_3.6_Å_of_the_guest_xyz": "N -0.18 1.52 1.15; N 1.81 -0.64 -0.42; N -0.78 1.28 -1.50; N -0.65 -2.01 -0.17; N 0.75 -1.20 1.59; B 0.66 1.52 -1.57; B -0.52 -1.87 1.32; B -1.37 0.08 -2.09; B 1.95 -1.53 0.66; B 1.02 1.74 1.90; B -1.53 2.05 1.21; B -2.08 -1.83 -0.59; B 2.31 -0.28 -1.68; N -2.50 -0.76 -1.50; N 1.66 0.85 -2.43; N 1.09 2.73 -1.03; B -1.52 2.52 -1.13; B 1.42 -0.52 2.78; N 2.00 0.74 2.44; N -2.38 2.36 0.02; B 0.08 -3.30 -0.58; N -1.59 -2.29 2.10; N -0.81 -0.15 -3.45"}}}}, "doubts": ["Some of these results are doubtful; see the notes after them."], "notes_on_the_results": {"doubts": ["At charge −1 in cell 1, in r²SCAN, r²SCAN+rVV10, PBEsol, HSE06 and DD-PBE0, an electron lies in the film, away from the guest.", "At charge −1 in cell 2, the film ends 2.75 eV lower in r²SCAN once the guest is taken out again, and that gain isn't counted.", "At charge −1 in cell 3, a site that was lower only by the film's own settling was passed over.", "At charge −1 in cell 3, the film ends 0.47 eV lower in r²SCAN once the guest is taken out again, and that gain isn't counted.", "At charge 0 in cell 2, the film ends 2.75 eV lower in r²SCAN once the guest is taken out again, and that gain isn't counted.", "At charge 0 in cell 3, a site that was lower only by the film's own settling was passed over.", "At charge 0 in cell 3, the film ends 0.47 eV lower in r²SCAN once the guest is taken out again, and that gain isn't counted.", "At charge +1 in cell 2, the film ends 2.75 eV lower in r²SCAN once the guest is taken out again, and that gain isn't counted.", "At charge +1 in cell 3, a site that was lower only by the film's own settling was passed over.", "At charge +1 in cell 3, the film ends 0.34 eV lower in r²SCAN once the guest is taken out again, and that gain isn't counted.", "At charge +1, the cells' sites rank quite differently in PBEsol than in r²SCAN, so the mean there is probably too high, and its levels unsure.", "At charge +2 in cell 1, in r²SCAN, r²SCAN+rVV10, PBEsol, HSE06 and DD-PBE0, a hole lies in the film, or in a new bond between its anions.", "At charge +2 in cell 3, a site that was lower only by the film's own settling was passed over.", "At charge +2, the cells' sites rank quite differently in HSE06 and DD-PBE0 than in r²SCAN, so the mean there is probably too high, and its levels unsure.", "At charge +3 in cell 1, in r²SCAN, r²SCAN+rVV10, PBEsol, HSE06 and DD-PBE0, a hole lies in the film, or in a new bond between its anions.", "At charge +3 in cell 3, a site that was lower only by the film's own settling was passed over.", "At charge +3, the cells' sites rank quite differently in HSE06 and DD-PBE0 than in r²SCAN, so the mean there is probably too high, and its levels unsure."]}, "run_times": ["the guest's starting places, by geometry alone, 3 runs: 14 to 22 s each on 4 vCPUs (AMD EPYC 9755).", "relaxations with a learned potential, and not DFT, 30 runs (133 atoms): 8 to 33 s each on one shared H100.", "relaxations at each charge, in r²SCAN at the searches' cutoff, in our DFT code, 3 runs (133 atoms): 310 to 390 s each on one H100.", "relaxations at each charge, in r²SCAN at the searches' cutoff, in our DFT code, 8 runs (133 atoms): 160 to 2,462 s each on 4 vCPUs (AMD EPYC 9755).", "single points in r²SCAN, then r²SCAN+rVV10, then PBEsol, with the search for lower states, in our DFT code, 18 runs (132 to 133 atoms): 33 to 355 s each on 8 vCPUs (AMD EPYC, AMD EPYC 9755).", "single points in HSE06, then DD-PBE0, with the search for lower states, in our DFT code, 3 runs (132 atoms): 12 to 15 s each on one H200.", "relaxations of the film with the guest taken out, in r²SCAN at the searches' cutoff, in our DFT code, 15 runs (132 atoms): 91 to 996 s each on 4 vCPUs (AMD EPYC 9755).", "single points in r²SCAN, with the search for lower states, in our DFT code, 15 runs (132 atoms): 34 to 208 s each on 8 vCPUs (AMD EPYC 9755).", "single points in HSE06, then DD-PBE0, with the search for lower states, in our DFT code, 15 runs (133 atoms): 23 to 42 s each on one H100.", "the free atom in r²SCAN, in our DFT code (1 atoms): 30 s on 8 vCPUs (AMD EPYC).", "the free atom in r²SCAN+rVV10, in our DFT code (1 atoms): 38 s on 8 vCPUs (AMD EPYC).", "the free atom in PBEsol, in our DFT code (1 atoms): 22 s on 8 vCPUs (AMD EPYC).", "the free atom in HSE06, in our DFT code (1 atoms): 49 s on 8 vCPUs (AMD EPYC).", "the free atom in DD-PBE0, in our DFT code (1 atoms): 115 s on 8 vCPUs (AMD EPYC 9755).", "the guest's own crystal, relaxed in r²SCAN, in our DFT code (2 atoms): 19 s on 8 vCPUs (AMD EPYC).", "the guest's own crystal, relaxed in r²SCAN+rVV10, in our DFT code (2 atoms): 22 s on 8 vCPUs (AMD EPYC).", "the guest's own crystal, relaxed in PBEsol, in our DFT code (2 atoms): 13 s on 8 vCPUs (AMD EPYC)."]}